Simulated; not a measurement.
{"formula": "Li2TlScCl6", "space_group": "R-3", "property": "band gap", "method": {"name": "HSE06, without phonons or spin–orbit coupling, but for the values that name the coupling", "program": "dft"}, "notes": ["The change that spin–orbit coupling makes to the gap is from HSE06 made self-consistent with it.", "In our tests on five halides of Tl or Pb, HSE06's gap with the coupling was 0.4 to 1.0 eV narrower than the measured one.", "Coordinates of k are in the reciprocal axes of the conventional cell."], "structure": {"cell": {"a": 6.334, "c": 22.45}, "sites": [["Li", "6c", 0, 0, 0.1703], ["Tl", "3a", 0, 0, 0], ["Sc", "3b", 0, 0, 0.5], ["Cl", "18f", -0.0025, 0.3236, 0.5623]], "relaxed_in": "r²SCAN+rVV10", "starting_structure": "a calculated one from the Alexandria database"}, "values": {"band_gap_eV": 4.81, "gap_type": "indirect", "valence_top_at": "zone-boundary point k = (0, 0, 1.5)", "conduction_bottom_at": "zone-boundary point k = (0.5, 0, 0.5)", "least_direct_gap_eV": 5.1, "least_direct_gap_at": "zone-boundary point k = (0, 0, 1.5)", "band_gap_with_spin_orbit_eV": 4.66, "least_direct_gap_with_spin_orbit_eV": 4.98}, "ground_state": {"method": "r²SCAN+rVV10", "program": "dft", "energy_above_hull_meV_per_atom": 26, "band_gap_eV": 3.9, "band_gap_with_spin_orbit_eV": 3.8, "magnetic_order": "none"}, "notes_on_the_results": {"on_the_method": {"known_error": "In our tests on ten ionic halides to which it gave 4 to 6 eV, HSE06 was 1.1 to 2.6 eV narrower than the measured band gap."}}, "run_times": {"this_property": ["HSE06 single point with band energies, 2 runs (10 atoms): 12 s (16 k-points, bands at 2 k-points) and 23 s (25 k-points, bands at 4 k-points) on 16 vCPUs (Intel Xeon).", "HSE06+SOC single point with band energies (10 atoms, 16 k-points, bands at 2 k-points): 35 s on 16 vCPUs (AMD EPYC).", "Together these used 19 vCPU-minutes."]}}